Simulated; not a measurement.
{"formula": "Cu2InAlSe2S2", "space_group": "P1", "property": "a calculation that gave no result", "of": {"calculation": "a switching path"}, "method": {"name": "a switching path, for the crystal as relaxed in r²SCAN", "program": "The DFT code for the ground state"}, "notes": ["The remaining notes are on the crystal's structure and ground state.", "r²SCAN puts Cu's and Ag's filled d levels too high, so such a compound's gap is typically 0.6 to 1.1 eV too narrow, and can close."], "structure": {"cell": {"a": 5.549, "b": 5.551, "c": 6.771, "alpha": 114.16, "beta": 113.85, "gamma": 89.99}, "sites": [["Cu", "1a", 0, 0, 0], ["Cu", "1a", 0.2832, 0.7797, 0.4997], ["In", "1a", 0.7431, 0.2795, 0.4994], ["Al", "1a", 0.5016, 0.5426, 0.9993], ["Se", "1a", 0.1521, 0.1461, 0.7635], ["Se", "1a", 0.8877, 0.4157, 0.2354], ["S", "1a", 0.3633, 0.8808, 0.2343], ["S", "1a", 0.6178, 0.6704, 0.7644]], "relaxed_in": "r²SCAN", "starting_structure": "a calculated one from the Open Quantum Materials Database"}, "ground_state": {"method": "r²SCAN", "program": "dft", "energy_above_hull_meV_per_atom": 42, "magnetic_order": "none"}, "notes_on_the_results": {"notes": ["The polarisation would be the change from a reference, a non-polar structure halfway to the reversed crystal, and each one that DFT was given couldn't be relaxed, or changed too far as it relaxed. The search found only far references, which take a large shear, or a shift of over 1.2 Å for some atom or 0.56 Å as a root mean square. A real crystal may well not switch by so long a route. Of six far references that were found, DFT was given only the nearest two."]}, "run_times": {"this_calculation": ["The learned potential PET-OMat, screening of polarisation-switching paths (8 atoms, 6 paths): 19 s on 4 vCPUs (Intel Xeon).", "r²SCAN relaxation, 5 runs (8 atoms): from 11 s (128 k-points, 4 steps) to 46 s (150 k-points, 27 steps) on 16 vCPUs (AMD EPYC), summing to 2.3 min.", "r²SCAN single point (8 atoms, 224 k-points): 34 s on 4 vCPUs (Intel Xeon).", "Together these used 41 vCPU-minutes."]}}